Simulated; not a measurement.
{"formula": "In2IrO6", "space_group": "P4_2/mnm", "property": "a calculation that gave no result", "of": {"calculation": "the phonons' Boltzmann equation", "settings": {"functional": "r2SCAN", "temperature": 300, "grain": 100}}, "method": {"name": "the phonons' Boltzmann equation, for the crystal as relaxed in r²SCAN", "program": "dft"}, "notes": ["The remaining notes are on the crystal's structure and ground state.", "The magnetic orders were compared without spin–orbit coupling, which is strong on Ir, and can change which is lowest.", "r²SCAN can choose the wrong magnetic order, or give one to a crystal that really has none."], "caution": "The crystal's structure or ground state is in some doubt; see the notes after the results.", "structure": {"cell": {"a": 4.741, "c": 9.828}, "sites": [["In", "4e", 0, 0, 0.3317], ["Ir", "2a", 0, 0, 0], ["O", "4f", 0.2787, 0.2787, 0], ["O", "8j", 0.3131, 0.3131, 0.3476]], "relaxed_in": "r²SCAN", "starting_structure": "a calculated one from the Alexandria database"}, "ground_state": {"method": "r²SCAN", "program": "dft", "energy_above_hull_meV_per_atom": 62, "magnetic_order": "antiferromagnetic"}, "notes_on_the_results": {"notes": ["The conductivity isn't settled, since in 1 of the first 2 pairs of displaced supercells the electrons settled with other magnetic moments than the crystal's at rest.", "The remaining notes are on the crystal's structure and ground state.", "The ground state's band edges weren't searched for again with spin–orbit coupling, so its gap with that may be too wide.", "Without a U, the gap in r²SCAN of a compound with moments on an open d shell can be several times too narrow."]}, "run_times": {"this_calculation": ["Drawing of randomly displaced supercells: 2 s on 4 vCPUs (Intel Xeon).", "r²SCAN single point, 4 runs (spin-polarised): from 4.5 min (108 atoms, 18 k-points) to 17 min (180 atoms, 12 k-points) on 16 vCPUs (AMD EPYC), summing to 39 min.", "Together these used 11 vCPU-hours."]}}